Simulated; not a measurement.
{"formula": "CaAg2(CO3)2", "space_group": "R-3", "property": "elastic stiffness", "method": {"name": "r²SCAN, from the stresses under strains of about 1% with the atoms relaxed, at 0 K", "program": "dft", "known_error": "In our tests of r²SCAN on semiconductors and insulators without moments, the bulk modulus was typically 6% from the measured one (167 crystals), and the shear modulus 4%, mostly too high (57)."}, "notes": ["The constants are the independent ones, in Voigt's notation, with x along a and y in the plane of a and b.", "The remaining notes are on the crystal's structure and ground state.", "r²SCAN puts Cu's and Ag's filled d levels too high, so such a compound's gap is typically 0.8 to 1.5 eV too narrow, and can close."], "values": {"bulk_modulus_GPa": null, "shear_modulus_GPa": null, "young_modulus_GPa": null, "poisson_ratio": null, "elastically_stable": false, "elastic_constants_GPa": {"C11": 124, "C12": 83.4, "C13": 59.4, "C33": 72.9, "C44": -12.6, "C14": 2.6, "C15": 8.7}, "density_g_per_cm3": 4.54}, "structure": {"cell": {"a": 5.183, "c": 17.741}, "sites": [["Ag", "6c", 0, 0, 0.199], ["Ca", "3a", 0, 0, 0], ["C", "6c", 0, 0, 0.4143], ["O", "18f", 0.0547, 0.271, 0.5855]], "relaxed_in": "r²SCAN", "starting_structure": "a calculated one, made by putting other elements into a structure from the Materials Project or the Crystallography Open Database and relaxing it with the learned potential PET-OMat"}, "ground_state": {"method": "r²SCAN", "program": "dft", "energy_above_hull_meV_per_atom": 27, "magnetic_order": "none"}, "notes_on_the_results": {"notes": ["The crystal is mechanically unstable, and has no moduli: a strain in the proportions ε₄ = 1, ε₆ = 0.2 lowers its energy."]}, "run_times": {"this_property": ["r²SCAN relaxation in a fixed cell for the elastic constants, 5 runs (11 atoms, 196 k-points): from 8 s (1 step) to 27 s (7 steps) on 16 vCPUs (AMD EPYC), summing to 1.8 min."]}}